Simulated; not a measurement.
{"formula": "Ba2Ru3O10", "space_group": "C2/m", "property": "effective masses", "method": {"name": "r²SCAN without spin–orbit coupling or phonons, as the bare bands' conductivity masses, averaged over each edge's carriers at 300 K", "program": "The DFT code and BoltzTraP2 26.3.1", "known_error": "We have no test on magnets or on bands as narrow as its electrons', whose masses depend strongly on the functional, and whose real carriers often hop as small polarons."}, "notes": ["A carrier's mass is the harmonic mean over directions.", "The distance to the next band is the least at one k-point, among the states within 0.1 eV of the edge.", "The moments are held in their order, which a real crystal may have lost at 300 K. Another order, even of nearly the same energy, can halve or double a heavy mass.", "Values are capped at 50 mₑ. A heavier mass is only rough, and the interpolation's noise can make it far too light.", "The remaining notes are on the crystal's structure and ground state.", "r²SCAN can choose the wrong magnetic order, or give one to a crystal that really has none."], "caution": "Some of these results are doubtful; see the notes after them.", "values": {"electron_mass_mₑ": 4.2, "electron_masses_by_direction_mₑ": {"along b": 2.0, "at 12° from c": 6.8, "at 12° from the normal to the bc plane": 18}, "electron_density_of_states_mass_mₑ": 6.6, "effective_density_of_conduction_states_at_300_K_per_cm3": 4.3e+20, "distance_to_the_next_conduction_band_of_its_spin_eV": 0.0, "hole_mass_mₑ": 2.6, "hole_masses_by_direction_mₑ": {"along c": 1.1, "along b": 4.4, "normal to the bc plane": "over 50"}, "hole_density_of_states_mass_mₑ": 6.9, "effective_density_of_valence_states_at_300_K_per_cm3": 4.6e+20, "distance_to_the_next_valence_band_of_its_spin_eV": 0.31}, "structure": {"cell": {"a": 11.756, "b": 5.762, "c": 6.516, "beta": 104.77}, "sites": [["Ba", "4i", 0.3274, 0, 0.8476], ["Ru", "2a", 0, 0, 0], ["Ru", "4h", 0, 0.2362, 0.5], ["O", "4i", 0.1232, 0, 0.5428], ["O", "4i", 0.1584, 0, 0.088], ["O", "4i", 0.3939, 0, 0.4663], ["O", "8j", 0.0106, 0.2492, 0.8026]], "relaxed_in": "r²SCAN", "starting_structure": "a calculated one from the Open Quantum Materials Database"}, "ground_state": {"method": "r²SCAN", "program": "dft", "energy_above_hull_meV_per_atom": 61, "magnetic_order": "antiferromagnetic"}, "notes_on_the_results": {"notes": ["Holes: 1.07 mₑ along c, 4.37 along b and 76 normal to the bc plane, with a harmonic mean of 2.56. Their density-of-states mass, with all bands and valleys, is 6.94 mₑ. At the edge's own wavevector, the next band of its spin lies 0.55 eV lower. Among the states within 0.1 eV of the edge, that vertical distance falls to about 0.31 eV.", "The gap of these bands, 0.26 eV, is well under HSE06's, 1.42, but HSE06 can overstate the gaps of such compounds, so either may be the nearer.", "The real crystal may be a metal, without these band edges.", "The magnetic cell is twice as large as the crystal's primitive cell. That folds the bands, so the next band can be the same one, brought from another wavevector.", "The remaining notes are on the crystal's structure and ground state.", "Another structure of this formula, one built by analogy with a form of Ba₂Os₃O₁₀, in space group C2/m too but with its atoms arranged differently, lies 36 meV per atom below the crystal.", "Against the structure on which the magnetic orders were first compared, the lowest one's relaxation strains the crystal by up to 3.4% and shifts atoms by up to 0.10 Å.", "Without a U, the gap in r²SCAN of a compound with moments on an open d shell can be several times too narrow.", "The ground state leaves out spin–orbit coupling, which is strong on Ru, and can change or remove the moments, and with them the order and any gap."]}, "run_times": {"this_property": ["r²SCAN single point with band energies, 7 runs (30 atoms, 120 k-points, spin-polarised): from 36 s (bands at 1 k-point) to 2.3 min (bands at 320 k-points) on 16 vCPUs, summing to 12 min.", "BoltzTraP2, band interpolation and Boltzmann transport (30 atoms, 16 bands, 826 irreducible k-points): 47 s on 4 vCPUs (AMD EPYC).", "Together these used 3.3 vCPU-hours."]}}